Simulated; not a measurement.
{"formula": "Fr4US5", "space_group": "I4", "property": "refractive index and optical absorption", "method": {"name": "r²SCAN+rVV10 by independent particles, moved to HSE06's gap, without excitons, local fields, phonons or spin–orbit coupling", "program": "dft", "known_error": "In our tests on 54 crystals with direct gaps over 1.2 eV, it missed the refractive index measured below the gap by 3% on average, while Abbe numbers were about a quarter too high, and absorption near the edge was often only half the measured."}, "notes": ["The onsets share the error of HSE06's gap. In our three tests on gaps that end in an empty f level, HSE06 without spin–orbit coupling lay 0 to 1.1 eV above the measured optical gap.", "Coordinates of k are in the reciprocal axes of the conventional cell.", "The remaining notes are on the crystal's structure and ground state.", "Nearly all the compounds of Fr from which the hull is built are copies of like elements' compounds, so a missing competing phase is likelier than usual.", "The gap in r²SCAN+rVV10 is typically 20 to 30% too narrow, by our tests.", "With spin–orbit coupling a gap in r²SCAN+rVV10 is usually too narrow, so it needn't be nearer the real one than the gap without."], "caution": "Some of these results are doubtful; see the notes after them.", "structure": {"cell": {"a": 10.467, "c": 6.8}, "sites": [["Fr", "8c", 0.0764, 0.3131, 0], ["U", "2a", 0, 0, 0.469], ["S", "2a", 0, 0, 0.1018], ["S", "8c", 0.0887, 0.2217, 0.5033]], "relaxed_in": "r²SCAN+rVV10", "starting_structure": "a guess, made by putting other elements into another crystal's structure, with its cell estimated from like compounds, by learned potentials and a fit to DFT's volumes"}, "values": {"refractive_index_at_long_wavelengths": 2.11, "electronic_permittivity": 4.44, "refractive_index_at_589_nm": 2.29, "refractive_index_at_589_nm_by_polarisation": {"across c": 2.35, "along c": 2.17}, "birefringence_at_long_wavelengths": 0.128, "birefringence_at_589_nm": 0.186, "abbe_number": null, "onset_of_direct_absorption_at_1_per_μm_eV": 2.45, "onset_above_band_gap_eV": 0.25, "onset_of_direct_absorption_at_10_per_μm_eV": 2.51, "direct_absorption_at_589_nm_per_μm": 0, "efficiency_of_an_ideal_solar_cell_0.5_μm_thick_by_direct_absorption_percent": 10.3}, "ground_state": {"method": "r²SCAN+rVV10", "program": "dft", "energy_above_hull_meV_per_atom": 0, "magnetic_order": "none"}, "notes_on_the_results": {"notes": ["Every transition is moved up by 1.10 eV, which makes the least direct gap 2.27 eV, as in HSE06. The band gap in HSE06 is 2.20 eV, and without phonons nothing is absorbed between the two.", "The transition across r²SCAN+rVV10's least direct gap, at the zone-boundary point k = (1, 0, 0), is forbidden or nearly so: its Kane energy 2|p|²/m is under 0.01 eV. No transition at that point up to 3.0 eV higher has a mean Kane energy of 1 eV.", "The polarisations' onsets lie close together: their spread, from where one reaches 1 per μm to where all do, is 0.04 eV.", "Up to 9 eV, the mean ε₂, smoothed by 0.1 eV, has 5 peaks, of which the lowest in energy and the most prominent are 1.4 at 2.6 eV, 4.8 at 3.4 eV, 6.0 at 5.6 eV and 4.3 at 7.9 eV.", "The mean index rises by 0.2418 from 656 to 486 nm, for an Abbe number of 5.4, which doesn't count, since the crystal absorbs at or near those wavelengths.", "Sunlight (AM1.5G) offers 10.5 mA/cm² above the band gap of 2.20 eV, of which a film 500 nm thick on a mirror, with no reflection at its front, absorbs 5.9 by direct transitions. With only the radiative loss of a perfect absorber with that gap, a film's efficiency would be 10.3%.", "With an empty 5f shell, the real absorption can begin far under HSE06's gap. UO₃'s begins about 1 eV under it (Wei et al., Chem. Sci. 16, 6744, 2025), and uranyl salts absorb from 2.5 eV (Skrodzki et al., Sci. Rep. 8, 11629, 2018), though our HSE06 gives UO₂F₂ a gap of 5.0 eV. If p, d or f levels of uranium form a band edge, spin–orbit coupling mixes them, which can brighten a weak or forbidden transition, though not one that parity forbids. r²SCAN+rVV10 misplaces the f levels of uranium, so the transitions from or to them are unreliable.", "Spin–orbit coupling, which is left out, narrows the least direct gap by 0.39 eV, and may move the onsets by as much. The absorption at 589 nm could then be much stronger. A solar cell's efficiency could be far from this one."]}, "run_times": {"this_property": ["HSE06 single point with band energies, 2 runs (10 atoms, 45 k-points): 3.2 min (bands at 1 k-point) and 6.5 min (bands at 4 k-points) on 32 vCPUs (Intel Xeon).", "r²SCAN+rVV10 single point with independent-particle optics, 2 runs (10 atoms, 45 k-points): 2.8 min (1 k-point for the optics, 30 empty bands) and 9.7 min (76 empty bands, k·p interpolation between the k-points) on 4 vCPUs (Intel Xeon).", "Together these used 6.0 vCPU-hours."]}}